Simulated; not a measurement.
{"formula": "BaSr2CoO5", "space_group": "I4/mcm", "property": "magnetocrystalline anisotropy and orbital moments", "method": {"name": "r²SCAN with spin–orbit coupling, in the projected form, by second variation", "program": "dft", "known_error": "On insulators with first-row d³ or high-spin d⁵ ions in our tests, it missed the measured anisotropy by up to 0.35 meV per magnetic atom. On eight of those in the DFT code, second variation missed by up to 0.13 meV, which was half of that crystal's measured value, and gave the wrong sign for one with a tiny anisotropy. r²SCAN has no unique form for spins that can tilt. On 60 random magnets with small cells, in the DFT code but with older PAW data and coarser k-meshes, the spin–orbit part in its multicollinear form, which we trust less, differed from the projected form's by a median of 21%, and had the other sign for 6. In the projected form, second variation came within 10% of self-consistent runs for 56 of the 58 of those that had both."}, "notes": ["None of the insulators with first-row d³ or high-spin d⁵ ions that we set against measurement had a measured anisotropy over 0.3 meV per magnetic atom. Where the calculated one was larger, PBE and r²SCAN have differed by as much as a factor of two or three.", "The anisotropy is for 0 K, and includes the dipolar energy. We haven't tested the orbital moments against measurements.", "An element's sites are numbered as they come in the structure.", "The remaining notes are on the crystal's structure and ground state.", "In our tests on oxides, the gap in r²SCAN with a U missed measured ones by 0.5 eV on average, and was about as often too wide as too narrow.", "r²SCAN+U can choose the wrong magnetic order, or give one to a crystal that really has none."], "caution": "Some of these results are doubtful; see the notes after them.", "structure": {"cell": {"a": 6.99, "c": 11.319}, "sites": [["Ba", "4a", 0, 0, 0.25], ["Sr", "8h", 0.1769, 0.6769, 0], ["Co", "4b", 0, 0.5, 0.25], ["O", "4c", 0, 0, 0], ["O", "16l", 0.1397, 0.6397, 0.3506]], "relaxed_in": "r²SCAN+U (U = 2.3 eV on Co)", "starting_structure": "a calculated one from the Alexandria database"}, "values": {"anisotropy_constant_MJ_per_m3": 0.4, "anisotropy_energy_meV_per_magnetic_atom": 0.35, "easy_axis": "c", "direction_is_clear_of_the_known_error": false, "orbital_moments_μB": {"spins along c": {"Co": 0.043, "O2": 0.002}, "spins along a": {"Co": 0.038, "O2": 0.003}}}, "ground_state": {"method": "r²SCAN+U", "program": "dft", "energy_above_hull_meV_per_atom": 0, "magnetic_order": "antiferromagnetic"}, "notes_on_the_results": {"notes": ["In the calculated order, spins are parallel out to 4.94 Å, and opposed in all of the Co–Co pairs at 5.66 Å and in none at 6.99 Å. The real crystal's pattern can be another.", "Spin–orbit coupling is added to the collinear state by second variation. In r²SCAN the spin moments within atomic spheres are Co ±2.91, O2 ±0.38 μB. This calculation leaves out the U, so its moments and gap differ from the ground state's. The magnetic atoms are taken to be those of Co. Without spin–orbit coupling, and on a rough k-mesh, the gap is about 0.7 eV.", "The easy axis comes out as c. Spins at right angles to it, along a, cost 0.346 meV per magnetic atom more, so K = 0.40 MJ/m³. In our tests on insulators semilocal functionals have missed by as much as this K, so which direction is easiest is in some doubt.", "In meV per magnetic atom, the energy along a less that along c is made of +0.397 from spin–orbit coupling in second variation and −0.051 from the dipolar fields between the atoms (without a sample's shape). Half the change in each element's spin–orbit energy is Ba +0.010, Sr +0.045, Co +0.373, O −0.033. That splits what two elements cause together equally between them, and would add up to the first part if second order were exact.", "Orbital moments are means over a site's atoms, projected on orthogonalised (Löwdin) atomic orbitals, in second variation, and positive where parallel to the atom's spin.", "The dipolar part is summed over the spin density of the run without spin–orbit coupling. It leaves out each atom's field on itself, taking an atom to be all the points that lie nearest to it. With touching spheres as the atoms, it would be −0.056 meV per magnetic atom, in place of −0.051.", "In its projected form, r²SCAN sees the spin density only along the direction that is being tested, so a tilt of the spins away from that direction has no exchange field.", "The finest k-mesh has 256 points, with a smearing of 0.05 eV. The directions are compared by their free energies at that smearing. The PAW data and the cutoff, of 594 eV, are the defaults of the DFT code."]}, "run_times": {"this_property": ["r²SCAN single point (36 atoms, 32 k-points, spin-polarised): 32 s on 8 vCPUs (Intel Xeon).", "NumPy and SciPy, dipolar sum over the spin density: 36 s on 8 vCPUs (Intel Xeon).", "r²SCAN single point with force-theorem magnetic anisotropy, continued from the converged state, 2 runs (36 atoms, 32 k-points, spin-polarised): 3.2 min and 7.7 min (256-point k-mesh for the non-self-consistent bands) on 8 vCPUs (Intel Xeon).", "Together these used 97 vCPU-minutes."]}}